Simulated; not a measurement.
{"material": "amorphous Si₀.₆Ta₀.₄O₁.₈₉N₀.₂₁ on 4H-SiC", "family": "amorphous insulators on GaN and silicon carbide", "design": {"channel": "4H-SiC", "host": "Si", "guest": "Ta", "share": 0.4, "nitrogen": 0.1}, "what": "one periodic stack of amorphous Si₀.₆Ta₀.₄O₁.₈₉N₀.₂₁ and 4H-SiC(0001), with two interfaces", "formula": "Ta14C120H24N8O77Si141", "method": "Quenched from the melt with the learned potential PET-MAD, and partly relaxed in r²SCAN with the channel's inner planes held. The barriers use this stack's line-up, HSE06 edges for the channel, and dielectric-dependent PBE0 edges for the vibrating glass. The channel is two mirrored halves, whose backs are capped with hydrogen and face each other across a gap.", "check_against_measurements": {"summary": "Barriers for holes were compared with 18 photoemission values from three groups, mostly of simple oxides on GaN. A change of insulator within one group's values was 0.63 eV off, against 1.03 eV for predicting no change, but among the metal oxides alone it was hardly better than predicting no change. Barriers for electrons failed the same check (1.6 eV off, no better than no change), and oxynitrides, the interface's own dipole and the other properties are unchecked.", "properties": {"barrier for holes": {"bar": "missed, with an error in a change of 0.63 eV, where 0.5 was allowed and predicting no change gives 1.03", "least_change_taken_as_resolved": "0.65 eV"}}, "failed": {"barrier for electrons": "an error in a change of 1.63 eV, against a bar of 0.50 and 1.60 for predicting no change"}}, "known_limit": "Against 12 measured cases on GaN and SiC, ten of this method's conduction edges were within about 0.8 eV, as often high as low. MgO's was about 3 eV too low, and that of an oxide of Al and Ti 1.5 eV too high. So a change in the barrier for electrons between insulators was no better than predicting none.", "caveats": ["By our own rule, a cell is partly crystallised if its cations' strongest Bragg peak is over half a perfect crystal's. Glassy ones have 0.15 to 0.4 of it, and some lie between.", "The hybrid's gaps of these glasses can miss those of real films by about 2 eV either way. Silica's is 9.9 eV against a measured 8.9 (Afanas'ev and Stesmans, 2000), and MgO's barriers on GaN are 2.3 eV for holes and 0.1 for electrons, against a measured 1.2 and 2.8 (Supardan and colleagues, 2019)."], "against_photoemission": "This very pair wasn't compared. In the check's SiO₂ on 4H-SiC, the insulator's conduction edge over the channel's valence edge is 0.13 eV above one group's measured value, and the barrier for holes is 0.88 eV above one group's measured value. Nitrogen moves the valence edge, and this design may miss by another amount.", "quench_ps": 13.8, "partly_crystallised": false, "strongest_bragg_peak_of_the_cations": 0.238, "barriers_ev": {"electrons": 1.704, "holes": 1.455}, "r2scan_gap_at_one_k_point_ev": 1.419, "largest_force_left_ev_angstrom": 0.029, "structure_from_learned_potential": {"lattice_angstrom": [[9.228, 5.328, 0.0], [-9.228, 5.328, 0.0], [0.0, 0.0, 46.653]], "sites_fractional": [["Si", 0.9981, 0.4978, 0.5834], ["Si", 0.1648, 0.8324, 0.586], ["Si", 0.99, 0.9939, 0.5882], ["Si", 0.1653, 0.3299, 0.58], ["Si", 0.3204, 0.6577, 0.5904], ["Si", 0.3346, 0.1616, 0.5874], ["Si", 0.4996, 0.4944, 0.5859], ["Si", 0.6708, 0.8378, 0.5903], ["Si", 0.4938, 0.9957, 0.5895], ["Si", 0.6717, 0.3351, 0.5878], ["Si", 0.8348, 0.6626, 0.5872], ["Si", 0.8339, 0.1615, 0.5876], ["C", 0.1653, 0.6662, 0.5731], ["C", 0.3326, 0.9976, 0.5728], ["C", 0.1652, 0.1618, 0.5753], ["C", 0.3323, 0.499, 0.5742], ["C", 0.495, 0.827, 0.5776], ["C", 0.5005, 0.3283, 0.5737], ["C", 0.6665, 0.6667, 0.5755], ["C", 0.8303, 0.9976, 0.5727], ["C", 0.6652, 0.1631, 0.576], ["C", 0.832, 0.4977, 0.5719], ["C", 0.998, 0.8323, 0.574], ["C", 0.9984, 0.3287, 0.5725], ["Si", 0.1673, 0.6677, 0.533], ["Si", 0.3339, 0.9998, 0.5331], ["Si", 0.1662, 0.1651, 0.5331], ["Si", 0.3336, 0.5011, 0.5329], ["Si", 0.499, 0.8323, 0.535], ["Si", 0.5007, 0.332, 0.5333], ["Si", 0.6672, 0.6676, 0.5342], ["Si", 0.832, 0.9989, 0.5332], ["Si", 0.6657, 0.1653, 0.5343], ["Si", 0.8325, 0.4999, 0.5325], ["Si", 0.9991, 0.833, 0.5335], ["Si", 0.9991, 0.3319, 0.5321], ["C", 0.1667, 0.5, 0.5201], ["C", 0.3333, 0.8333, 0.5201], ["C", 0.1667, 1.0, 0.5201], ["C", 0.3333, 0.3333, 0.5201], ["C", 0.5, 0.6667, 0.5201], ["C", 0.5, 0.1667, 0.5201], ["C", 0.6667, 0.5, 0.5201], ["C", 0.8333, 0.8333, 0.5201], ["C", 0.6667, 1.0, 0.5201], ["C", 0.8333, 0.3333, 0.5201], ["C", 0.0, 0.6667, 0.5201], ["C", 0.0, 0.1667, 0.5201], ["Si", 0.1667, 0.5, 0.4795], ["Si", 0.3333, 0.8333, 0.4795], ["Si", 0.1667, 1.0, 0.4795], ["Si", 0.3333, 0.3333, 0.4795], ["Si", 0.5, 0.6667, 0.4795], ["Si", 0.5, 0.1667, 0.4795], ["Si", 0.6667, 0.5, 0.4795], ["Si", 0.8333, 0.8333, 0.4795], ["Si", 0.6667, 1.0, 0.4795], ["Si", 0.8333, 0.3333, 0.4795], ["Si", 0.0, 0.6667, 0.4795], ["Si", 0.0, 0.1667, 0.4795], ["C", 0.1667, 0.6667, 0.4659], ["C", 0.3333, 0.0, 0.4659], ["C", 0.1667, 0.1667, 0.4659], ["C", 0.3333, 0.5, 0.4659], ["C", 0.5, 0.8333, 0.4659], ["C", 0.5, 0.3333, 0.4659], ["C", 0.6667, 0.6667, 0.4659], ["C", 0.8333, 0.0, 0.4659], ["C", 0.6667, 0.1667, 0.4659], ["C", 0.8333, 0.5, 0.4659], ["C", 0.0, 0.8333, 0.4659], ["C", 0.0, 0.3333, 0.4659], ["Si", 0.1667, 0.6667, 0.4255], ["Si", 0.3333, 0.0, 0.4255], ["Si", 0.1667, 0.1667, 0.4255], ["Si", 0.3333, 0.5, 0.4255], ["Si", 0.5, 0.8333, 0.4255], ["Si", 0.5, 0.3333, 0.4255], ["Si", 0.6667, 0.6667, 0.4255], ["Si", 0.8333, 0.0, 0.4255], ["Si", 0.6667, 0.1667, 0.4255], ["Si", 0.8333, 0.5, 0.4255], ["Si", 0.0, 0.8333, 0.4255], ["Si", 0.0, 0.3333, 0.4255], ["C", 1.0, 0.5, 0.4121], ["C", 0.1667, 0.8333, 0.4121], ["C", 0.0, 0.0, 0.4121], ["C", 0.1667, 0.3333, 0.4121], ["C", 0.3333, 0.6667, 0.4121], ["C", 0.3333, 0.1667, 0.4121], ["C", 0.5, 0.5, 0.4121], ["C", 0.6667, 0.8333, 0.4121], ["C", 0.5, 1.0, 0.4121], ["C", 0.6667, 0.3333, 0.4121], ["C", 0.8333, 0.6667, 0.4121], ["C", 0.8333, 0.1667, 0.4121], ["Si", 1.0, 0.5, 0.3715], ["Si", 0.1667, 0.8333, 0.3715], ["Si", 0.0, 0.0, 0.3715], ["Si", 0.1667, 0.3333, 0.3715], ["Si", 0.3333, 0.6667, 0.3715], ["Si", 0.3333, 0.1667, 0.3715], ["Si", 0.5, 0.5, 0.3715], ["Si", 0.6667, 0.8333, 0.3715], ["Si", 0.5, 1.0, 0.3715], ["Si", 0.6667, 0.3333, 0.3715], ["Si", 0.8333, 0.6667, 0.3715], ["Si", 0.8333, 0.1667, 0.3715], ["C", 0.1667, 0.6667, 0.358], ["C", 0.3333, 0.0, 0.358], ["C", 0.1667, 0.1667, 0.358], ["C", 0.3333, 0.5, 0.358], ["C", 0.5, 0.8333, 0.358], ["C", 0.5, 0.3333, 0.358], ["C", 0.6667, 0.6667, 0.358], ["C", 0.8333, 0.0, 0.358], ["C", 0.6667, 0.1667, 0.358], ["C", 0.8333, 0.5, 0.358], ["C", 0.0, 0.8333, 0.358], ["C", 0.0, 0.3333, 0.358], ["H", 0.1667, 0.6667, 0.3351], ["H", 0.3333, 0.0, 0.3351], ["H", 0.1667, 0.1667, 0.3351], ["H", 0.3333, 0.5, 0.3351], ["H", 0.5, 0.8333, 0.3351], ["H", 0.5, 0.3333, 0.3351], ["H", 0.6667, 0.6667, 0.3351], ["H", 0.8333, 0.0, 0.3351], ["H", 0.6667, 0.1667, 0.3351], ["H", 0.8333, 0.5, 0.3351], ["H", 0.0, 0.8333, 0.3351], ["H", 0.0, 0.3333, 0.3351], ["Si", 0.0067, 0.5135, 0.9981], ["Si", 0.1668, 0.8397, 0.0028], ["Si", 0.9986, 0.0062, 0.0008], ["Si", 0.1717, 0.3455, 0.9977], ["Si", 0.3333, 0.6714, 0.0015], ["Si", 0.3311, 0.1715, 0.9974], ["Si", 0.4991, 0.5084, 0.9998], ["Si", 0.6669, 0.8399, 0.0016], ["Si", 0.5034, 0.0103, 0.9979], ["Si", 0.6686, 0.3412, 0.0011], ["Si", 0.8337, 0.6769, 0.9998], ["Si", 0.8339, 0.1756, 0.0], ["C", 0.1683, 0.6725, 0.015], ["C", 0.3363, 0.0086, 0.0126], ["C", 0.1672, 0.1745, 0.0117], ["C", 0.3338, 0.506, 0.0141], ["C", 0.4999, 0.8409, 0.0126], ["C", 0.4983, 0.3385, 0.0121], ["C", 0.6664, 0.6716, 0.0141], ["C", 0.8337, 0.0083, 0.0141], ["C", 0.6671, 0.1726, 0.0141], ["C", 0.8375, 0.5099, 0.0121], ["C", 0.9999, 0.8402, 0.0144], ["C", 0.0033, 0.3428, 0.0115], ["Si", 0.1665, 0.6667, 0.0546], ["Si", 0.3348, 0.0024, 0.0536], ["Si", 0.1671, 0.1684, 0.0532], ["Si", 0.3331, 0.5007, 0.0541], ["Si", 0.4999, 0.835, 0.0538], ["Si", 0.499, 0.3337, 0.0534], ["Si", 0.6665, 0.667, 0.0542], ["Si", 0.8335, 0.0017, 0.0543], ["Si", 0.6663, 0.167, 0.0541], ["Si", 0.8347, 0.5021, 0.0535], ["Si", 0.9995, 0.8342, 0.0544], ["Si", 0.001, 0.3354, 0.0531], ["C", 0.1667, 0.5, 0.0673], ["C", 0.3333, 0.8333, 0.0673], ["C", 0.1667, 1.0, 0.0673], ["C", 0.3333, 0.3333, 0.0673], ["C", 0.5, 0.6667, 0.0673], ["C", 0.5, 0.1667, 0.0673], ["C", 0.6667, 0.5, 0.0673], ["C", 0.8333, 0.8333, 0.0673], ["C", 0.6667, 1.0, 0.0673], ["C", 0.8333, 0.3333, 0.0673], ["C", 0.0, 0.6667, 0.0673], ["C", 0.0, 0.1667, 0.0673], ["Si", 0.1667, 0.5, 0.1079], ["Si", 0.3333, 0.8333, 0.1079], ["Si", 0.1667, 1.0, 0.1079], ["Si", 0.3333, 0.3333, 0.1079], ["Si", 0.5, 0.6667, 0.1079], ["Si", 0.5, 0.1667, 0.1079], ["Si", 0.6667, 0.5, 0.1079], ["Si", 0.8333, 0.8333, 0.1079], ["Si", 0.6667, 1.0, 0.1079], ["Si", 0.8333, 0.3333, 0.1079], ["Si", 0.0, 0.6667, 0.1079], ["Si", 0.0, 0.1667, 0.1079], ["C", 0.1667, 0.6667, 0.1215], ["C", 0.3333, 0.0, 0.1215], ["C", 0.1667, 0.1667, 0.1215], ["C", 0.3333, 0.5, 0.1215], ["C", 0.5, 0.8333, 0.1215], ["C", 0.5, 0.3333, 0.1215], ["C", 0.6667, 0.6667, 0.1215], ["C", 0.8333, 0.0, 0.1215], ["C", 0.6667, 0.1667, 0.1215], ["C", 0.8333, 0.5, 0.1215], ["C", 0.0, 0.8333, 0.1215], ["C", 0.0, 0.3333, 0.1215], ["Si", 0.1667, 0.6667, 0.1619], ["Si", 0.3333, 0.0, 0.1619], ["Si", 0.1667, 0.1667, 0.1619], ["Si", 0.3333, 0.5, 0.1619], ["Si", 0.5, 0.8333, 0.1619], ["Si", 0.5, 0.3333, 0.1619], ["Si", 0.6667, 0.6667, 0.1619], ["Si", 0.8333, 0.0, 0.1619], ["Si", 0.6667, 0.1667, 0.1619], ["Si", 0.8333, 0.5, 0.1619], ["Si", 0.0, 0.8333, 0.1619], ["Si", 0.0, 0.3333, 0.1619], ["C", 1.0, 0.5, 0.1753], ["C", 0.1667, 0.8333, 0.1753], ["C", 0.0, 0.0, 0.1753], ["C", 0.1667, 0.3333, 0.1753], ["C", 0.3333, 0.6667, 0.1753], ["C", 0.3333, 0.1667, 0.1753], ["C", 0.5, 0.5, 0.1753], ["C", 0.6667, 0.8333, 0.1753], ["C", 0.5, 1.0, 0.1753], ["C", 0.6667, 0.3333, 0.1753], ["C", 0.8333, 0.6667, 0.1753], ["C", 0.8333, 0.1667, 0.1753], ["Si", 1.0, 0.5, 0.2159], ["Si", 0.1667, 0.8333, 0.2159], ["Si", 0.0, 0.0, 0.2159], ["Si", 0.1667, 0.3333, 0.2159], ["Si", 0.3333, 0.6667, 0.2159], ["Si", 0.3333, 0.1667, 0.2159], ["Si", 0.5, 0.5, 0.2159], ["Si", 0.6667, 0.8333, 0.2159], ["Si", 0.5, 1.0, 0.2159], ["Si", 0.6667, 0.3333, 0.2159], ["Si", 0.8333, 0.6667, 0.2159], ["Si", 0.8333, 0.1667, 0.2159], ["C", 0.1667, 0.6667, 0.2294], ["C", 0.3333, 0.0, 0.2294], ["C", 0.1667, 0.1667, 0.2294], ["C", 0.3333, 0.5, 0.2294], ["C", 0.5, 0.8333, 0.2294], ["C", 0.5, 0.3333, 0.2294], ["C", 0.6667, 0.6667, 0.2294], ["C", 0.8333, 0.0, 0.2294], ["C", 0.6667, 0.1667, 0.2294], ["C", 0.8333, 0.5, 0.2294], ["C", 0.0, 0.8333, 0.2294], ["C", 0.0, 0.3333, 0.2294], ["H", 0.1667, 0.6667, 0.2523], ["H", 0.3333, 0.0, 0.2523], ["H", 0.1667, 0.1667, 0.2523], ["H", 0.3333, 0.5, 0.2523], ["H", 0.5, 0.8333, 0.2523], ["H", 0.5, 0.3333, 0.2523], ["H", 0.6667, 0.6667, 0.2523], ["H", 0.8333, 0.0, 0.2523], ["H", 0.6667, 0.1667, 0.2523], ["H", 0.8333, 0.5, 0.2523], ["H", 0.0, 0.8333, 0.2523], ["H", 0.0, 0.3333, 0.2523], ["Si", 0.7062, 0.464, 0.7475], ["Ta", 0.2022, 0.3888, 0.8234], ["O", 0.0994, 0.1935, 0.8124], ["N", 0.5928, 0.8458, 0.8185], ["O", 0.4818, 0.4665, 0.6198], ["O", 0.1342, 0.0599, 0.9153], ["O", 0.577, 0.9188, 0.9051], ["O", 0.3185, 0.1252, 0.7267], ["O", 0.1956, 0.3736, 0.9629], ["O", 0.8697, 0.9645, 0.7864], ["O", 0.3177, 0.1639, 0.9622], ["Si", 0.689, 0.2045, 0.951], ["O", 0.9157, 0.5181, 0.6628], ["Ta", 0.6412, 0.9265, 0.7833], ["O", 0.0841, 0.3847, 0.6724], ["O", 0.6822, 0.8431, 0.9668], ["Ta", 0.9753, 0.952, 0.8908], ["O", 0.8538, 0.1599, 0.622], ["O", 0.5201, 0.8006, 0.7042], ["O", 0.9745, 0.075, 0.8667], ["O", 0.0595, 0.4218, 0.7995], ["O", 0.8313, 0.7046, 0.9649], ["Si", 0.314, 0.9878, 0.6367], ["O", 0.282, 0.795, 0.8004], ["O", 0.4133, 0.6736, 0.8604], ["Ta", 0.4596, 0.5456, 0.7624], ["O", 0.6865, 0.8028, 0.8706], ["Si", 0.64, 0.8077, 0.9037], ["O", 0.2753, 0.9699, 0.6704], ["O", 0.5838, 0.3865, 0.871], ["O", 0.1465, 0.4682, 0.8538], ["O", 0.6199, 0.5141, 0.7689], ["Ta", 0.2762, 0.7593, 0.757], ["O", 0.1784, 0.8456, 0.6211], ["O", 0.7337, 0.7508, 0.692], ["Ta", 0.9514, 0.5107, 0.7961], ["O", 0.4599, 0.5828, 0.6706], ["O", 0.2436, 0.5434, 0.9056], ["Si", 0.2525, 0.6125, 0.8733], ["O", 0.1578, 0.2357, 0.7085], ["N", 0.0837, 0.089, 0.7581], ["N", 0.5276, 0.0384, 0.9605], ["O", 0.009, 0.7969, 0.692], ["O", 0.3932, 0.1108, 0.9108], ["O", 0.8453, 0.6468, 0.6215], ["O", 0.5216, 0.6524, 0.9169], ["Si", 0.8589, 0.7384, 0.7101], ["O", 0.6614, 0.1234, 0.7929], ["O", 0.968, 0.9917, 0.6221], ["O", 0.694, 0.36, 0.6224], ["O", 0.7248, 0.0168, 0.6687], ["Ta", 0.2311, 0.875, 0.8282], ["O", 0.272, 0.6178, 0.6242], ["Si", 0.5689, 0.729, 0.8446], ["O", 0.0714, 0.6561, 0.769], ["Ta", 0.4563, 0.4137, 0.6585], ["Ta", 0.612, 0.2071, 0.8216], ["O", 0.505, 0.5522, 0.7218], ["O", 0.2488, 0.2983, 0.6546], ["O", 0.5949, 0.7484, 0.7648], ["Ta", 0.4429, 0.9666, 0.922], ["O", 0.6704, 0.1746, 0.8585], ["O", 0.8099, 0.4275, 0.7668], ["O", 0.4731, 0.9075, 0.7617], ["Si", 0.4758, 0.1979, 0.7111], ["O", 0.167, 0.8282, 0.9682], ["O", 0.5165, 0.3191, 0.817], ["O", 0.8906, 0.8408, 0.7374], ["O", 0.6997, 0.873, 0.6246], ["N", 0.2704, 0.7965, 0.9228], ["N", 0.1969, 0.7364, 0.8631], ["O", 0.485, 0.5175, 0.9653], ["O", 0.974, 0.9872, 0.966], ["O", 0.5397, 0.0889, 0.7052], ["O", 0.3535, 0.5124, 0.7997], ["O", 0.462, 0.9919, 0.6246], ["Si", 0.2965, 0.1668, 0.9274], ["O", 0.9966, 0.6599, 0.8264], ["Si", 0.5594, 0.6744, 0.6978], ["O", 0.3094, 0.6122, 0.7496], ["O", 0.2384, 0.8353, 0.7231], ["Si", 0.5051, 0.4167, 0.8429], ["Si", 0.9031, 0.9864, 0.7498], ["O", 0.907, 0.5187, 0.8795], ["Ta", 0.6536, 0.999, 0.7053], ["N", 0.7004, 0.2447, 0.9163], ["Si", 0.2238, 0.2, 0.7368], ["Si", 0.1871, 0.7022, 0.9523], ["Ta", 0.3499, 0.4971, 0.9347], ["Si", 0.175, 0.8297, 0.6914], ["O", 0.8214, 0.1872, 0.9649], ["O", 0.9909, 0.8034, 0.8703], ["N", 0.7829, 0.0299, 0.7366], ["Ta", 0.1019, 0.5412, 0.652], ["O", 0.3349, 0.3619, 0.8476], ["O", 0.9939, 0.4786, 0.6172], ["O", 0.4568, 0.2653, 0.6816], ["O", 0.7912, 0.3866, 0.8233], ["O", 0.6651, 0.5061, 0.6631], ["O", 0.0386, 0.5507, 0.9628], ["Si", 0.7856, 0.5062, 0.6431], ["Si", 0.8265, 0.8485, 0.9532], ["O", 0.3303, 0.1376, 0.6224], ["O", 0.8018, 0.5785, 0.7227], ["Si", 0.0531, 0.049, 0.7942], ["O", 0.9732, 0.0973, 0.6671], ["N", 0.8099, 0.8678, 0.9181], ["Ta", 0.7257, 0.3372, 0.8822], ["O", 0.3236, 0.3432, 0.7548], ["O", 0.5942, 0.3174, 0.7317], ["O", 0.4069, 0.0403, 0.8331], ["O", 0.1194, 0.9562, 0.8094], ["O", 0.3425, 0.3331, 0.9184], ["Si", 0.0116, 0.666, 0.8621], ["O", 0.1918, 0.7024, 0.6758], ["Si", 0.1119, 0.2453, 0.676], ["O", 0.5865, 0.5886, 0.8358], ["O", 0.3169, 0.669, 0.9657], ["O", 0.6773, 0.336, 0.9664], ["Si", 0.8438, 0.023, 0.6417]]}, "structure_after_r2scan": {"lattice_angstrom": [[9.228, 5.328, 0.0], [-9.228, 5.328, 0.0], [0.0, 0.0, 46.653]], "sites_fractional": [["Si", 0.9979, 0.495, 0.5838], ["Si", 0.1639, 0.8296, 0.5862], ["Si", 0.9896, 0.991, 0.5882], ["Si", 0.165, 0.328, 0.5804], ["Si", 0.3201, 0.6544, 0.5905], ["Si", 0.3342, 0.1586, 0.5878], ["Si", 0.4989, 0.4912, 0.5865], ["Si", 0.6701, 0.8343, 0.5903], ["Si", 0.4931, 0.9926, 0.5897], ["Si", 0.6713, 0.3321, 0.5878], ["Si", 0.834, 0.6595, 0.5876], ["Si", 0.8331, 0.1587, 0.588], ["C", 0.1648, 0.6638, 0.5732], ["C", 0.332, 0.9951, 0.573], ["C", 0.1651, 0.1599, 0.5755], ["C", 0.3325, 0.4965, 0.5741], ["C", 0.4948, 0.8248, 0.5776], ["C", 0.5, 0.3258, 0.574], ["C", 0.6659, 0.6635, 0.5757], ["C", 0.83, 0.9954, 0.5727], ["C", 0.6645, 0.1604, 0.5761], ["C", 0.832, 0.4955, 0.5721], ["C", 0.9972, 0.8293, 0.5742], ["C", 0.9977, 0.3262, 0.5726], ["Si", 0.1671, 0.6673, 0.5332], ["Si", 0.3339, 0.9995, 0.5333], ["Si", 0.1662, 0.1649, 0.5332], ["Si", 0.3337, 0.5006, 0.533], ["Si", 0.4988, 0.8318, 0.5352], ["Si", 0.5006, 0.3314, 0.5336], ["Si", 0.6672, 0.6669, 0.5344], ["Si", 0.8319, 0.9986, 0.5334], ["Si", 0.6656, 0.1647, 0.5345], ["Si", 0.8327, 0.4997, 0.5328], ["Si", 0.9987, 0.8323, 0.5337], ["Si", 0.999, 0.3315, 0.5322], ["C", 0.1667, 0.5, 0.5201], ["C", 0.3333, 0.8333, 0.5201], ["C", 0.1667, 1.0, 0.5201], ["C", 0.3333, 0.3333, 0.5201], ["C", 0.5, 0.6667, 0.5201], ["C", 0.5, 0.1667, 0.5201], ["C", 0.6667, 0.5, 0.5201], ["C", 0.8333, 0.8333, 0.5201], ["C", 0.6667, 1.0, 0.5201], ["C", 0.8333, 0.3333, 0.5201], ["C", 0.0, 0.6667, 0.5201], ["C", 0.0, 0.1667, 0.5201], ["Si", 0.1667, 0.5, 0.4795], ["Si", 0.3333, 0.8333, 0.4795], ["Si", 0.1667, 1.0, 0.4795], ["Si", 0.3333, 0.3333, 0.4795], ["Si", 0.5, 0.6667, 0.4795], ["Si", 0.5, 0.1667, 0.4795], ["Si", 0.6667, 0.5, 0.4795], ["Si", 0.8333, 0.8333, 0.4795], ["Si", 0.6667, 1.0, 0.4795], ["Si", 0.8333, 0.3333, 0.4795], ["Si", 0.0, 0.6667, 0.4795], ["Si", 0.0, 0.1667, 0.4795], ["C", 0.1667, 0.6667, 0.4659], ["C", 0.3333, 0.0, 0.4659], ["C", 0.1667, 0.1667, 0.4659], ["C", 0.3333, 0.5, 0.4659], ["C", 0.5, 0.8333, 0.4659], ["C", 0.5, 0.3333, 0.4659], ["C", 0.6667, 0.6667, 0.4659], ["C", 0.8333, 0.0, 0.4659], ["C", 0.6667, 0.1667, 0.4659], ["C", 0.8333, 0.5, 0.4659], ["C", 0.0, 0.8333, 0.4659], ["C", 0.0, 0.3333, 0.4659], ["Si", 0.1667, 0.6667, 0.4255], ["Si", 0.3333, 0.0, 0.4255], ["Si", 0.1667, 0.1667, 0.4255], ["Si", 0.3333, 0.5, 0.4255], ["Si", 0.5, 0.8333, 0.4255], ["Si", 0.5, 0.3333, 0.4255], ["Si", 0.6667, 0.6667, 0.4255], ["Si", 0.8333, 0.0, 0.4255], ["Si", 0.6667, 0.1667, 0.4255], ["Si", 0.8333, 0.5, 0.4255], ["Si", 0.0, 0.8333, 0.4255], ["Si", 0.0, 0.3333, 0.4255], ["C", 1.0, 0.5, 0.4121], ["C", 0.1667, 0.8333, 0.4121], ["C", 0.0, 0.0, 0.4121], ["C", 0.1667, 0.3333, 0.4121], ["C", 0.3333, 0.6667, 0.4121], ["C", 0.3333, 0.1667, 0.4121], ["C", 0.5, 0.5, 0.4121], ["C", 0.6667, 0.8333, 0.4121], ["C", 0.5, 1.0, 0.4121], ["C", 0.6667, 0.3333, 0.4121], ["C", 0.8333, 0.6667, 0.4121], ["C", 0.8333, 0.1667, 0.4121], ["Si", 1.0, 0.5, 0.3715], ["Si", 0.1667, 0.8333, 0.3715], ["Si", 0.0, 0.0, 0.3715], ["Si", 0.1667, 0.3333, 0.3715], ["Si", 0.3333, 0.6667, 0.3715], ["Si", 0.3333, 0.1667, 0.3715], ["Si", 0.5, 0.5, 0.3715], ["Si", 0.6667, 0.8333, 0.3715], ["Si", 0.5, 1.0, 0.3715], ["Si", 0.6667, 0.3333, 0.3715], ["Si", 0.8333, 0.6667, 0.3715], ["Si", 0.8333, 0.1667, 0.3715], ["C", 0.1667, 0.6667, 0.358], ["C", 0.3333, 0.0, 0.358], ["C", 0.1667, 0.1667, 0.358], ["C", 0.3333, 0.5, 0.358], ["C", 0.5, 0.8333, 0.358], ["C", 0.5, 0.3333, 0.358], ["C", 0.6667, 0.6667, 0.358], ["C", 0.8333, 0.0, 0.358], ["C", 0.6667, 0.1667, 0.358], ["C", 0.8333, 0.5, 0.358], ["C", 0.0, 0.8333, 0.358], ["C", 0.0, 0.3333, 0.358], ["H", 0.1667, 0.6667, 0.3351], ["H", 0.3333, 0.0, 0.3351], ["H", 0.1667, 0.1667, 0.3351], ["H", 0.3333, 0.5, 0.3351], ["H", 0.5, 0.8333, 0.3351], ["H", 0.5, 0.3333, 0.3351], ["H", 0.6667, 0.6667, 0.3351], ["H", 0.8333, 0.0, 0.3351], ["H", 0.6667, 0.1667, 0.3351], ["H", 0.8333, 0.5, 0.3351], ["H", 0.0, 0.8333, 0.3351], ["H", 0.0, 0.3333, 0.3351], ["Si", 0.0072, 0.5112, 0.9981], ["Si", 0.1673, 0.8373, 0.0026], ["Si", 0.9987, 0.0034, 0.0009], ["Si", 0.1717, 0.3425, 0.9981], ["Si", 0.3339, 0.6689, 0.0017], ["Si", 0.3313, 0.1686, 0.9978], ["Si", 0.4996, 0.5055, 0.0003], ["Si", 0.6677, 0.8374, 0.0016], ["Si", 0.5038, 0.0074, 0.9981], ["Si", 0.6685, 0.3382, 0.0008], ["Si", 0.834, 0.6739, 0.0002], ["Si", 0.8344, 0.1732, 0.0003], ["C", 0.1689, 0.6706, 0.015], ["C", 0.3364, 0.0062, 0.0127], ["C", 0.1673, 0.1719, 0.0119], ["C", 0.3342, 0.5038, 0.0144], ["C", 0.5007, 0.8385, 0.0126], ["C", 0.499, 0.336, 0.0122], ["C", 0.6667, 0.6695, 0.0143], ["C", 0.834, 0.0064, 0.0142], ["C", 0.6674, 0.1707, 0.0142], ["C", 0.8372, 0.5069, 0.012], ["C", 0.0009, 0.838, 0.0145], ["C", 0.0035, 0.3407, 0.0117], ["Si", 0.1666, 0.6664, 0.0546], ["Si", 0.3348, 0.0018, 0.0535], ["Si", 0.1669, 0.1678, 0.0532], ["Si", 0.3331, 0.5003, 0.0542], ["Si", 0.5001, 0.8346, 0.0537], ["Si", 0.4992, 0.3332, 0.0533], ["Si", 0.6665, 0.6667, 0.0542], ["Si", 0.8335, 0.0014, 0.0542], ["Si", 0.6662, 0.1665, 0.054], ["Si", 0.8346, 0.5015, 0.0534], ["Si", 0.9998, 0.8339, 0.0544], ["Si", 0.001, 0.3351, 0.0531], ["C", 0.1667, 0.5, 0.0673], ["C", 0.3333, 0.8333, 0.0673], ["C", 0.1667, 1.0, 0.0673], ["C", 0.3333, 0.3333, 0.0673], ["C", 0.5, 0.6667, 0.0673], ["C", 0.5, 0.1667, 0.0673], ["C", 0.6667, 0.5, 0.0673], ["C", 0.8333, 0.8333, 0.0673], ["C", 0.6667, 1.0, 0.0673], ["C", 0.8333, 0.3333, 0.0673], ["C", 0.0, 0.6667, 0.0673], ["C", 0.0, 0.1667, 0.0673], ["Si", 0.1667, 0.5, 0.1079], ["Si", 0.3333, 0.8333, 0.1079], ["Si", 0.1667, 1.0, 0.1079], ["Si", 0.3333, 0.3333, 0.1079], ["Si", 0.5, 0.6667, 0.1079], ["Si", 0.5, 0.1667, 0.1079], ["Si", 0.6667, 0.5, 0.1079], ["Si", 0.8333, 0.8333, 0.1079], ["Si", 0.6667, 1.0, 0.1079], ["Si", 0.8333, 0.3333, 0.1079], ["Si", 0.0, 0.6667, 0.1079], ["Si", 0.0, 0.1667, 0.1079], ["C", 0.1667, 0.6667, 0.1215], ["C", 0.3333, 0.0, 0.1215], ["C", 0.1667, 0.1667, 0.1215], ["C", 0.3333, 0.5, 0.1215], ["C", 0.5, 0.8333, 0.1215], ["C", 0.5, 0.3333, 0.1215], ["C", 0.6667, 0.6667, 0.1215], ["C", 0.8333, 0.0, 0.1215], ["C", 0.6667, 0.1667, 0.1215], ["C", 0.8333, 0.5, 0.1215], ["C", 0.0, 0.8333, 0.1215], ["C", 0.0, 0.3333, 0.1215], ["Si", 0.1667, 0.6667, 0.1619], ["Si", 0.3333, 0.0, 0.1619], ["Si", 0.1667, 0.1667, 0.1619], ["Si", 0.3333, 0.5, 0.1619], ["Si", 0.5, 0.8333, 0.1619], ["Si", 0.5, 0.3333, 0.1619], ["Si", 0.6667, 0.6667, 0.1619], ["Si", 0.8333, 0.0, 0.1619], ["Si", 0.6667, 0.1667, 0.1619], ["Si", 0.8333, 0.5, 0.1619], ["Si", 0.0, 0.8333, 0.1619], ["Si", 0.0, 0.3333, 0.1619], ["C", 1.0, 0.5, 0.1753], ["C", 0.1667, 0.8333, 0.1753], ["C", 0.0, 0.0, 0.1753], ["C", 0.1667, 0.3333, 0.1753], ["C", 0.3333, 0.6667, 0.1753], ["C", 0.3333, 0.1667, 0.1753], ["C", 0.5, 0.5, 0.1753], ["C", 0.6667, 0.8333, 0.1753], ["C", 0.5, 1.0, 0.1753], ["C", 0.6667, 0.3333, 0.1753], ["C", 0.8333, 0.6667, 0.1753], ["C", 0.8333, 0.1667, 0.1753], ["Si", 1.0, 0.5, 0.2159], ["Si", 0.1667, 0.8333, 0.2159], ["Si", 0.0, 0.0, 0.2159], ["Si", 0.1667, 0.3333, 0.2159], ["Si", 0.3333, 0.6667, 0.2159], ["Si", 0.3333, 0.1667, 0.2159], ["Si", 0.5, 0.5, 0.2159], ["Si", 0.6667, 0.8333, 0.2159], ["Si", 0.5, 1.0, 0.2159], ["Si", 0.6667, 0.3333, 0.2159], ["Si", 0.8333, 0.6667, 0.2159], ["Si", 0.8333, 0.1667, 0.2159], ["C", 0.1667, 0.6667, 0.2294], ["C", 0.3333, 0.0, 0.2294], ["C", 0.1667, 0.1667, 0.2294], ["C", 0.3333, 0.5, 0.2294], ["C", 0.5, 0.8333, 0.2294], ["C", 0.5, 0.3333, 0.2294], ["C", 0.6667, 0.6667, 0.2294], ["C", 0.8333, 0.0, 0.2294], ["C", 0.6667, 0.1667, 0.2294], ["C", 0.8333, 0.5, 0.2294], ["C", 0.0, 0.8333, 0.2294], ["C", 0.0, 0.3333, 0.2294], ["H", 0.1667, 0.6667, 0.2523], ["H", 0.3333, 0.0, 0.2523], ["H", 0.1667, 0.1667, 0.2523], ["H", 0.3333, 0.5, 0.2523], ["H", 0.5, 0.8333, 0.2523], ["H", 0.5, 0.3333, 0.2523], ["H", 0.6667, 0.6667, 0.2523], ["H", 0.8333, 0.0, 0.2523], ["H", 0.6667, 0.1667, 0.2523], ["H", 0.8333, 0.5, 0.2523], ["H", 0.0, 0.8333, 0.2523], ["H", 0.0, 0.3333, 0.2523], ["Si", 0.7023, 0.4421, 0.7496], ["Ta", 0.2002, 0.3632, 0.8247], ["O", 0.0979, 0.1674, 0.8136], ["N", 0.5872, 0.8221, 0.8191], ["O", 0.4812, 0.462, 0.6203], ["O", 0.1357, 0.0488, 0.9161], ["O", 0.5821, 0.908, 0.9055], ["O", 0.3149, 0.1083, 0.7267], ["O", 0.1952, 0.368, 0.9634], ["O", 0.8655, 0.9456, 0.7868], ["O", 0.3173, 0.1578, 0.9627], ["Si", 0.6902, 0.1986, 0.9508], ["O", 0.917, 0.51, 0.663], ["Ta", 0.6355, 0.9036, 0.7842], ["O", 0.0867, 0.3761, 0.6731], ["O", 0.6843, 0.839, 0.9668], ["Ta", 0.9795, 0.9408, 0.8912], ["O", 0.8518, 0.1542, 0.6225], ["O", 0.5188, 0.781, 0.7054], ["O", 0.9712, 0.0622, 0.8678], ["O", 0.0522, 0.3923, 0.8017], ["O", 0.8319, 0.6992, 0.9653], ["Si", 0.3129, 0.9815, 0.6373], ["O", 0.2733, 0.7663, 0.8014], ["O", 0.4106, 0.6476, 0.8609], ["Ta", 0.4548, 0.5252, 0.7637], ["O", 0.6843, 0.7828, 0.8707], ["Si", 0.6419, 0.795, 0.9037], ["O", 0.273, 0.9573, 0.6711], ["O", 0.5865, 0.3684, 0.8717], ["O", 0.1452, 0.4411, 0.8556], ["O", 0.6161, 0.4958, 0.7701], ["Ta", 0.267, 0.7339, 0.7581], ["O", 0.1771, 0.8423, 0.6213], ["O", 0.7319, 0.7278, 0.6942], ["Ta", 0.9449, 0.482, 0.7988], ["O", 0.4607, 0.5657, 0.6717], ["O", 0.241, 0.532, 0.9067], ["Si", 0.2506, 0.5911, 0.8736], ["O", 0.1546, 0.2223, 0.7094], ["N", 0.0795, 0.069, 0.7583], ["N", 0.529, 0.0324, 0.9605], ["O", 0.0073, 0.7808, 0.6938], ["O", 0.3972, 0.1053, 0.9115], ["O", 0.8437, 0.6408, 0.622], ["O", 0.5227, 0.6416, 0.9174], ["Si", 0.8573, 0.7158, 0.7124], ["O", 0.6676, 0.1038, 0.7937], ["O", 0.9674, 0.9863, 0.6222], ["O", 0.6943, 0.3539, 0.6224], ["O", 0.7236, 0.001, 0.669], ["Ta", 0.2239, 0.851, 0.8285], ["O", 0.2721, 0.611, 0.6242], ["Si", 0.5658, 0.7047, 0.8451], ["O", 0.0635, 0.6235, 0.7706], ["Ta", 0.458, 0.3992, 0.6587], ["Ta", 0.6076, 0.1774, 0.8227], ["O", 0.4984, 0.5289, 0.7228], ["O", 0.2499, 0.286, 0.6558], ["O", 0.5915, 0.7278, 0.7649], ["Ta", 0.4493, 0.961, 0.9217], ["O", 0.6545, 0.1416, 0.8599], ["O", 0.7966, 0.4001, 0.7708], ["O", 0.4639, 0.8824, 0.7637], ["Si", 0.474, 0.1811, 0.7118], ["O", 0.1686, 0.8236, 0.9681], ["O", 0.5227, 0.2988, 0.8177], ["O", 0.8846, 0.8159, 0.7398], ["O", 0.6999, 0.8667, 0.6244], ["N", 0.2763, 0.7931, 0.923], ["N", 0.1959, 0.714, 0.8632], ["O", 0.4852, 0.5112, 0.9659], ["O", 0.9734, 0.9824, 0.9662], ["O", 0.5345, 0.0692, 0.7063], ["O", 0.3497, 0.4917, 0.8011], ["O", 0.4604, 0.9857, 0.6248], ["Si", 0.2986, 0.1587, 0.928], ["O", 0.9901, 0.6362, 0.8278], ["Si", 0.5577, 0.6541, 0.6994], ["O", 0.3047, 0.5899, 0.7506], ["O", 0.2339, 0.8171, 0.7242], ["Si", 0.5073, 0.3947, 0.8435], ["Si", 0.8985, 0.9658, 0.7503], ["O", 0.9089, 0.508, 0.8816], ["Ta", 0.6502, 0.9802, 0.7054], ["N", 0.7036, 0.2334, 0.9157], ["Si", 0.2202, 0.1825, 0.7374], ["Si", 0.1899, 0.6984, 0.9522], ["Ta", 0.35, 0.4878, 0.9354], ["Si", 0.1744, 0.8169, 0.6924], ["O", 0.8223, 0.1833, 0.9652], ["O", 0.0032, 0.7962, 0.8703], ["N", 0.7799, 0.0092, 0.7361], ["Ta", 0.103, 0.5315, 0.6523], ["O", 0.3362, 0.3363, 0.848], ["O", 0.9932, 0.473, 0.6175], ["O", 0.4594, 0.2512, 0.6822], ["O", 0.7931, 0.3587, 0.8287], ["O", 0.6661, 0.4933, 0.6639], ["O", 0.0405, 0.5479, 0.9629], ["Si", 0.7872, 0.4991, 0.6431], ["Si", 0.8278, 0.8423, 0.9534], ["O", 0.3316, 0.1333, 0.6231], ["O", 0.8048, 0.5566, 0.7251], ["Si", 0.0485, 0.0261, 0.7943], ["O", 0.9727, 0.091, 0.6672], ["N", 0.8125, 0.8559, 0.918], ["Ta", 0.7312, 0.3199, 0.8807], ["O", 0.3202, 0.322, 0.7563], ["O", 0.5907, 0.2974, 0.7332], ["O", 0.4022, 0.0156, 0.8321], ["O", 0.1122, 0.9298, 0.8089], ["O", 0.3422, 0.324, 0.9188], ["Si", 0.0122, 0.6502, 0.8634], ["O", 0.1918, 0.6914, 0.6762], ["Si", 0.1128, 0.2358, 0.6768], ["O", 0.5863, 0.5665, 0.8363], ["O", 0.3176, 0.6634, 0.9659], ["O", 0.6758, 0.3288, 0.9661], ["Si", 0.8433, 0.0162, 0.6417]]}, "definitions": "The barrier for holes is the channel's valence edge less the insulator's, and that for electrons is the insulator's conduction edge less the channel's. By our own rule, the glass's valence edge passes over one filled level for every 20 anions, which in oxides usually puts it 0.2 to 0.7 eV under the highest, and with nitrogen can put it further. Its conduction edge passes over up to as many empty levels that are spread over fewer than ten atoms.", "run_times": ["r²SCAN and HSE06 on the channel's crystal (8 atoms): 8 s on 16 vCPUs (Intel Xeon).", "melt, quench and vibrations of the glass with PET-MAD, 6 runs (108 atoms): 1,920 to 2,164 s each on 4 vCPUs (AMD EPYC).", "r²SCAN relaxation of the glass in the DFT code, 6 runs (108 atoms): 183 to 544 s each on 16 vCPUs (AMD EPYC, Intel Xeon).", "levels of the glass in the DFT code, once with HSE06 and twice with dielectric-dependent PBE0, 6 runs (108 atoms): 189 to 518 s each on 16 vCPUs (AMD EPYC, Intel Xeon).", "melt and quench of the insulator on the channel with PET-MAD, 10 runs (288 atoms): 819 to 2,105 s each on 16 vCPUs (AMD EPYC, Intel Xeon).", "r²SCAN relaxation of the stack in the DFT code, 10 runs (384 atoms): 202 to 443 s each on 16 vCPUs (AMD EPYC, Intel Xeon)."]}